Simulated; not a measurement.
{"formula": "YMoGe", "space_group": "Pnma", "property": "orbital make-up of the electronic states", "method": {"name": "r²SCAN, with Löwdin's projections of the states", "program": "our DFT code", "known_error": "In our tests on 61 crystals, our DFT code and VASP agreed within 0.05 eV on a centre and 1 point on a share nine times in ten, but another choice of orbitals often changes a share by 10 to 60% of itself, and typically moves a centre by 0.1 eV, or by 0.3 for an early metal's d and 0.7 for a metal's p."}, "notes": ["Our DFT code projects the states on free atoms' orbitals, made orthogonal by Löwdin's method, and our own script averages over energy, so counts and shares are approximate.", "A shell's centre is the mean energy of the middle 80% of its filled states, over all its element's atoms, and its marks are the means around their 10% and 90% points. Its count includes its share of the bonds, so a formally empty shell has one too.", "Energies are from the Fermi level, and states are counted down to −17 eV. A shell may have gaps between its marks, so its centre is a mean and needn't be a level. Weight in a distant band can pull a mark far out, and the centre too.", "Densities of states are of both spins, and are converged to about 5%, except beside narrow peaks and in dips. Those at the Fermi level are averaged over about 0.1 eV, so beside a steep edge they take in its tail.", "The rest of the states lies in shells that aren't named, such as most elements' outer s, or in no orbital, as between the atoms. Most metals' empty p shells aren't projected on, so their neighbours' counts and shares take in part of that weight.", "The d shell of Y is wide enough to take in part of the neighbours' states, so its weight in the filled states and at the Fermi level can be too high."], "structure": {"cell": {"a": 7.255, "b": 3.827, "c": 8.56}, "sites": [["Y", "4c", 0.0501, 0.25, 0.1646], ["Mo", "4c", 0.1108, 0.25, 0.5455], ["Ge", "4c", 0.2541, 0.25, 0.8584]], "relaxed_in": "r²SCAN", "starting_structure": "a calculated one from the Alexandria database"}, "values": {"filled_shells": {"Y 4d": {"electrons_per_atom": 2.1, "centre_eV": -1.93, "lower_mark_eV": -6.5, "upper_mark_eV": -0.3}, "Mo 4d": {"electrons_per_atom": 5.2, "centre_eV": -1.99, "lower_mark_eV": -4.1, "upper_mark_eV": -0.5}, "Ge 4s": {"electrons_per_atom": 1.3, "centre_eV": -8.79, "lower_mark_eV": -9.4, "upper_mark_eV": -6.4}, "Ge 4p": {"electrons_per_atom": 3.0, "centre_eV": -2.61, "lower_mark_eV": -4.2, "upper_mark_eV": -0.9}}, "states_at_the_fermi_level_per_eV_per_atom": 0.44, "mean_states_per_eV_per_atom_in_ranges_from_the_fermi_level": {"−1.5 to 0 eV": 0.88, "−0.3 to 0 eV": 0.58, "0 to 0.3 eV": 0.39, "0 to 1.5 eV": 0.54}, "shares_at_the_fermi_level_percent": {"Mo 4d": 53, "Y 4d": 33, "Ge 4p": 8, "the rest": 5}, "states_at_the_fermi_level_per_eV_per_atom_of_its_element": {"Y 4d": 0.44, "Mo 4d": 0.7, "Ge 4s": 0.006, "Ge 4p": 0.11}}, "ground_state": {"method": "r²SCAN", "program": "our DFT code", "energy_above_hull_meV_per_atom": 96, "magnetic_order": "none"}, "notes_on_the_results": {"notes": ["Within 1.5 eV of the Fermi level the density of states, per eV and atom and averaged over about 0.1 eV, is highest (1.20) at −0.95 eV. Within 1.5 eV of the Fermi level it is lowest (0.24) at +0.50 eV."]}, "run_times": {"this_property": ["Our DFT code, r²SCAN single point with density of states (12 atoms, 180 k-points, 1,224-point k-mesh for the density of states): 35 s on 16 vCPUs (Intel Xeon)."]}}